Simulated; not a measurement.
{"formula": "CsLiCeBr5", "space_group": "C2/c", "property": "orbital make-up of the electronic states", "method": {"name": "r²SCAN+U (U = 1 eV on Ce), with Löwdin's projections of the states", "program": "dft", "known_error": "We haven't tested it with a U on an f shell, and without a U another choice of orbitals often changes a share by 10 to 60% of itself, and typically moves a centre by 0.1 eV, or by 0.3 for an early metal's d and 0.7 for a metal's p."}, "notes": ["The DFT code projects the states on free atoms' orbitals, made orthogonal by Löwdin's method, and our own script averages over energy, so counts and shares are approximate.", "A shell's centre is the mean energy of the middle 80% of its filled states, over all its element's atoms, and its marks are the means around their 10% and 90% points. Its count includes its share of the bonds, so a formally empty shell has one too.", "Energies are from the valence-band top, and states are counted down to −12 eV, or −17 for Cs 5p, Ce 5d and Br 4p. A shell may have gaps between its marks, so its centre is a mean and needn't be a level. Weight in a distant band can pull a mark far out, and the centre too.", "The U lowers the filled states of the shell that it acts on and raises the empty ones, so these figures depend on its size.", "The shares of the highest filled and the lowest empty state are means over any states that are degenerate with them. Those within 0.3 eV can differ, since a flatter band nearby can outweigh that state.", "The rest of the states lies in shells that aren't named, such as most elements' outer s, or in no orbital, as between the atoms. Most metals' empty p shells aren't projected on, so their neighbours' counts and shares take in part of that weight.", "The empty d shell of Cs isn't projected on, so the other atoms' shares take in part of that weight.", "The d shell of Ce is wide enough to take in part of the neighbours' states, so its weight in the filled states can be too high.", "These states are calculated without spin–orbit coupling, which would split Br 4p, Ce 4f and Cs 5p.", "The remaining notes are on the crystal's structure and ground state.", "In our tests on UO₂, CeO₂ and CeF₃, the gap in r²SCAN+U was about 1 to 3 eV too narrow (against the measured gaps in Chen and Kaltsoyannis, J. Phys. Chem. C 126, 11426, 2022; Lukens et al., Chemical Science, 2023; and Itoh et al., Journal of Luminescence, 2009).", "r²SCAN+U can choose the wrong magnetic order, or give one to a crystal that really has none."], "caution": "The crystal's structure or ground state is in some doubt; see the notes after the results.", "values": {"filled_shells": {"Cs 5p": {"electrons_per_atom": 6.0, "centre_eV": -7.51, "lower_mark_eV": -7.6, "upper_mark_eV": -7.5}, "Ce 5d": {"electrons_per_atom": 1.6, "centre_eV": null, "lower_mark_eV": null, "upper_mark_eV": -2.0}, "Ce 4f": {"electrons_per_atom": 1.2, "centre_eV": -0.13, "lower_mark_eV": -1.8, "upper_mark_eV": 0.0}, "Br 4p": {"electrons_per_atom": 5.5, "centre_eV": -2.12, "lower_mark_eV": -3.0, "upper_mark_eV": -1.5}}, "shares_within_0.3_eV_of_the_valence_band_top_percent": {"Ce 4f": 100}, "shares_within_0.3_eV_of_the_conduction_band_bottom_percent": {"Ce 4f": 96, "Br 4p": 3, "the rest": 1}, "shares_of_the_highest_filled_state_percent": {"Ce 4f": 100}, "shares_of_the_lowest_empty_state_percent": {"Ce 4f": 96, "Br 4p": 2, "Ce 5d": 1, "the rest": 1}}, "structure": {"cell": {"a": 9.684, "b": 13.071, "c": 10.9, "beta": 112.55}, "sites": [["Cs", "4e", 0, 0.3504, 0.25], ["Li", "4e", 0, 0.6921, 0.25], ["Ce", "4a", 0, 0, 0], ["Br", "4e", 0, 0.079, 0.25], ["Br", "8f", 0.1048, 0.2031, 0.6074], ["Br", "8f", 0.1944, 0.4257, 0.9252]], "relaxed_in": "r²SCAN+U (U = 1 eV on Ce)", "starting_structure": "a calculated one from the Alexandria database"}, "ground_state": {"method": "r²SCAN+U", "program": "dft", "energy_above_hull_meV_per_atom": 42, "magnetic_order": "antiferromagnetic", "kind_of_order_is_decided_in_this_method": false}, "notes_on_the_results": {"notes": ["Part of Ce 5d lies far down, among the s bands, which pull its lower mark down to −13.8 eV, and can pull its centre too, which comes out at −3.81 eV, so neither is given as a value.", "The highest energy at which Cs 5p holds most of the states is −7.46 eV, and the next band begins 3.55 eV above that.", "The remaining notes are on the crystal's structure and ground state.", "The magnetic order is undecided, since the lowest states are too close to rank with confidence.", "The gap depends on the order: in r²SCAN+U and on the same k-points, another state, with a net moment of 1.0 μB per formula unit, has a gap that is 0.05 eV narrower.", "The electrons with a U may settle in several states, and this is the lowest that a search found in this cell."]}, "run_times": {"this_property": ["r²SCAN+U single point with density of states (16 atoms, 48 k-points, 384-point k-mesh for the density of states, spin-polarised): 5.1 min on 16 vCPUs (Intel Xeon)."]}}